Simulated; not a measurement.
{"formula": "Ag8SiS6", "space_group": "Pna2_1", "property": "elastic stiffness", "method": {"name": "r²SCAN, from the stresses under strains of about 1% with the atoms relaxed, at 0 K", "program": "dft", "known_error": "In our tests of r²SCAN on semiconductors and insulators without moments, the bulk modulus was typically 6% from the measured one (167 crystals), and the shear modulus 4%, mostly too high (57)."}, "notes": ["The constants are the independent ones, in Voigt's notation, with x along a and y in the plane of a and b.", "The first three moduli are a polycrystal's, as Hill's means of Reuss's and Voigt's bounds, and they give the sound speeds and the Debye temperature. The hydrostatic bulk modulus is a single crystal's, in the limit of zero pressure. The minimum conductivity is Cahill's estimate of what vibrations alone would carry in the same solid fully disordered, at high temperature, and isn't the crystal's.", "An elastically stable crystal can still have unstable vibrations.", "The remaining notes are on the crystal's structure and ground state.", "r²SCAN puts Cu's and Ag's filled d levels too high, so such a compound's gap is typically 0.6 to 1.1 eV too narrow, and can close."], "caution": "The crystal's structure or ground state is in some doubt; see the notes after the results.", "values": {"bulk_modulus_GPa": 50.1, "shear_modulus_GPa": 12.3, "young_modulus_GPa": 34.2, "poisson_ratio": 0.39, "elastically_stable": true, "elastic_constants_GPa": {"C11": 73.7, "C12": 41.7, "C13": 43.7, "C22": 59.7, "C23": 43.3, "C33": 62.6, "C44": 16.3, "C55": 16.3, "C66": 8.9}, "density_g_per_cm3": 6.05, "hydrostatic_bulk_modulus_GPa": 49.9, "bulk_modulus_bounds_GPa": [49.9, 50.4], "shear_modulus_bounds_GPa": [11.9, 12.8], "universal_anisotropy_index": 0.39, "bulk_over_shear_modulus": 4.06, "young_moduli_along_x_y_z_GPa": [38.8, 26.7, 27.1], "linear_compressibilities_along_x_y_z_per_TPa": [4.72, 8.54, 6.77], "longitudinal_sound_speed_km_per_s": 3.32, "transverse_sound_speed_km_per_s": 1.43, "mean_sound_speed_km_per_s": 1.61, "debye_temperature_K": 178, "minimum_lattice_thermal_conductivity_W_per_m_K": 0.47}, "measured": ["The measured Debye temperature is 164 K, from the speeds of sound, on a polycrystal (Bustamante et al., arXiv:2510.23133, 2025).", "Measured: Debye temperature 163.8 K (polycrystal, 300 K, from elastic constants, ultrasonic speeds of sound).", "Measured: density 6.21 g/cm³ (theoretical density from lattice parameters).", "Measured: density 5.99 g/cm³ (298 K, directly measured, below X-ray density).", "Measured: mean speed of sound 1.487 km/s (polycrystal, 300 K, ultrasonic speeds of sound)."], "structure": {"cell": {"a": 15.084, "b": 7.463, "c": 10.571}, "sites": [["Ag", "4a", 0.0125, 0.0155, 0], ["Ag", "4a", 0.0611, 0.2333, 0.2249], ["Ag", "4a", 0.0684, 0.5717, 0.9063], ["Ag", "4a", 0.0888, 0.607, 0.5813], ["Ag", "4a", 0.1325, 0.2682, 0.7569], ["Ag", "4a", 0.2243, 1.0028, 0.9708], ["Ag", "4a", 0.2308, 0.8765, 0.5767], ["Ag", "4a", 0.2404, 0.6299, 0.7915], ["Si", "4a", 0.1233, 0.732, 0.2378], ["S", "4a", 0.0075, 0.7275, 0.1214], ["S", "4a", 0.1137, 0.8259, 0.7559], ["S", "4a", 0.1214, 0.502, 0.3589], ["S", "4a", 0.1204, 0.269, -0.0058], ["S", "4a", 0.1275, 0.9642, 0.3579], ["S", "4a", 0.236, 0.728, 0.1166]], "relaxed_in": "r²SCAN", "starting_structure": "a measured one from the Crystallography Open Database"}, "ground_state": {"method": "r²SCAN", "program": "dft", "energy_above_hull_meV_per_atom": 0, "magnetic_order": "none"}, "notes_on_the_results": {"notes": ["The remaining notes are on the crystal's structure and ground state.", "The crystal's relaxation moved far from the starting structure."]}, "run_times": {"this_property": ["r²SCAN relaxation in a fixed cell for the elastic constants, 7 runs (60 atoms, 16 k-points): from 1.9 min (1 step) to 15 min (6 steps) on 4 vCPUs, summing to 55 min."]}}